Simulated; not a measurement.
{"material": "TiIr₃ on AlGaN₂(000-1)", "family": "contacts to nitride semiconductors", "design": {"semiconductor": "AlGaN2", "face": "(000-1)", "contact": "TiIr3"}, "name": "TiIr₃ on AlGaN₂(000-1)", "semiconductor": "AlGaN2", "semiconductor_face": "(000-1)", "contact": "TiIr3", "contact_structure": "relaxed from COD 1523588", "contact_space_group": "Pm-3m", "spin": "none, so any magnetic order is left out", "terminating_element": null, "segregated_element": null, "method": "Periodic cells of alternating semiconductor and contact, each with two interfaces and its own orientation of the contact, which takes the strain. The learned potential PET-MAD chose each cell's endings and arrangement. Our DFT code then relaxed all but the semiconductor's middle in r²SCAN (PAW, 480 eV). A barrier joins r²SCAN's Fermi level to the bulk's HSE06 band edges through the electrostatic potential in that middle, with spin–orbit coupling in the valence edge. It is the named face's, and the interface energy is the mean of that face's and the opposite one's. The interface energy is against the bulk semiconductor and the strained contact, whose strain energy is the learned potential's, at the chemical potentials given, which are in the middle of any range that is left free, and against the pure element for any added atoms. That with no reservoir has each cell at the potentials that favour it least, of those that the two crystals allow with the difference between the two mixed elements held as given. A relaxation has settled once its forces are under 0.12 eV/Å and the next step promises under 0.03 eV, or once they are under 0.35 eV/Å and two steps have gained under 0.03 eV.", "check_against_measurements": {"summary": "This method failed its comparison with measurements on such contacts. Against published electron barriers of 13 contacts on GaN and AlN, it was 1.16 eV off (root mean square), though studies of n-type and p-type layers differ by more than that among themselves. Within one study, the difference between two contacts was 1.00 eV off, which is worse than the 0.42 eV of predicting none. AlGaN₂, BN, most compounds and interface energies are unchecked. That comparison came before the search was made to favour stoichiometric faces, and a rerun of most of its cases was still worse than predicting none. The calculated gaps of GaN and AlN are 3.15 and 5.61 eV, against a measured 3.43 (Liu et al., MRS Proceedings) and 6.02 (Physical Review B 82, 075208, 2010). So these values are this method's, and aren't known to be a real contact's.", "properties": {}}, "notes": ["with one cell, the barrier is that of the arrangement found, and another search could give a different one", "across this face the ordered alloy is a stack of pure planes, and each face is tried with only three of its four endings, so which parent compound's layer the contact meets, and a surplus of up to a plane, needn't be a preference", "on this polar face the barrier is rough, as the potential's slope in the semiconductor's middle is followed in a straight line to the face", "every interface is clean and at 0 K; the search lets the outer 3 to 4 Å of each crystal mix, which for a reactive metal can take up most or all of the contact, as that may be only 11 Å thick", "the search is short and can miss the lowest arrangement, and the barriers have no image lowering or band bending", "the k-mesh is shifted to leave out the zone's centre, so states at a band's very edge aren't sampled; a negative barrier means that the Fermi level lies in the band, and its size is rough", "VASP supplied the band edges' small steps from the k-mesh to the true extrema, and the spin–orbit shift", "the two mixed elements' chemical potentials differ as the energies of formation of AlN and GaN do, or as nearly as the contact allows", "in choosing the cells, any more or less N than a stoichiometric face has was priced at whichever end of the semiconductor's range of chemical potentials favours it least", "AlGaN₂ is an ordered crystal, which stands for the alloy with equal parts", "the search could add or remove outer atoms, so the element that meets the contact needn't be the one that usually ends this face"], "electron_barrier_eV": 1.97, "hole_barrier_eV": 2.21, "hse06_band_gap_eV": 4.18, "interface_energy_J_per_m2": 1.62, "interface_energy_with_no_reservoir_J_per_m2": 3.82, "values_are": "means over the cells", "cells_without_a_result": 0, "barrier_standard_error_eV": 0.27, "barrier_standard_error_is": "from the 0.27 eV by which such a contact's cells usually scatter", "chemical_potentials_against_the_elements_eV": {"Al": -2.6, "Ga": -0.65, "N": -0.65, "Ti": -1.57, "Ir": -0.52}, "cells": [{"contact_face": "(111)", "contact_strains_percent": [0.0, 0.0], "area_angstrom2": 25.7, "formula": "Al12Ga12Ir16N26Ti9", "electron_barrier_eV": 1.97, "hole_barrier_eV": 2.21, "interface_energy_J_per_m2": 1.62, "rough_electron_barrier_at_the_opposite_face_eV": 1.88, "k_mesh": [6, 6, 1], "largest_force_eV_per_angstrom": 0.068, "relaxation_settled": true, "thickest_mixed_layer_angstrom": 0.0, "contact_atoms": 25, "contact_atoms_over_3.6_angstrom_from_the_semiconductors": 16, "structure_from_the_learned_potential": {"lattice_angstrom": [[4.718, 2.724, 0.0], [-4.718, 2.724, 0.0], [-0.562, -1.221, 35.94]], "species": ["Ti", "Ir", "Ir", "Ir", "Ir", "Ir", "Ir", "Ti", "Ti", "N", "Ti", "N", "Ga", "Ga", "N", "N", "N", "Ga", "Al", "Al", "Al", "N", "N", "N", "Ga", "Ga", "Ga", "N", "N", "N", "Al", "Al", "Al", "N", "N", "N", "Ga", "Ga", "Ga", "N", "N", "N", "Al", "Al", "Al", "N", "N", "N", "Ga", "Ga", "Ga", "N", "N", "N", "Al", "Al", "Al", "N", "N", "N", "Ir", "Ti", "Ti", "Ir", "Ir", "Ir", "Ti", "Ti", "Ir", "Ir", "Ir", "Ti", "Ir", "Ir", "Ir"], "cartesian_positions_angstrom": [[0.213, 5.354, -14.754], [0.277, 2.658, -14.654], [-2.143, 4.025, -14.609], [2.597, 3.972, -14.67], [-0.498, 1.298, -12.514], [-2.953, 2.518, -12.5], [-0.572, 3.986, -12.402], [1.908, 2.53, -11.314], [-1.504, 2.637, -10.396], [1.681, 1.007, -9.838], [0.108, 5.437, -10.351], [3.106, 3.506, -9.838], [1.592, 0.952, -7.872], [3.111, 3.601, -7.874], [-1.557, 2.721, -7.296], [0.01, 5.436, -7.309], [1.537, 2.744, -7.244], [0.013, 3.616, -8.093], [-1.562, 2.726, -5.381], [0.004, -0.01, -5.387], [1.56, 2.731, -5.357], [-3.145, 3.628, -4.823], [-1.569, 0.907, -4.823], [-0.006, 3.636, -4.803], [-3.145, 3.632, -2.846], [-1.573, 0.908, -2.846], [0.0, 3.632, -2.846], [-1.573, 2.724, -2.178], [0.0, 0.0, -2.178], [1.573, 2.724, -2.178], [-1.573, 2.724, -0.286], [0.0, 0.0, -0.286], [1.573, 2.724, -0.286], [-3.145, 3.632, 0.286], [-1.573, 0.908, 0.286], [0.0, 3.632, 0.286], [-3.145, 3.632, 2.252], [-1.573, 0.908, 2.252], [0.0, 3.632, 2.252], [-1.573, 2.724, 2.919], [0.0, 0.0, 2.919], [1.573, 2.724, 2.919], [-1.571, 2.725, 4.808], [0.001, 0.0, 4.808], [1.573, 2.724, 4.807], [-3.146, 3.632, 5.39], [-1.573, 0.907, 5.39], [0.001, 3.632, 5.394], [3.145, 3.631, 7.342], [1.572, 0.91, 7.344], [0.003, 3.634, 7.349], [-1.576, 2.722, 8.015], [-0.002, 0.006, 8.024], [1.577, 2.722, 8.025], [-1.562, 2.741, 9.892], [-0.005, 0.0, 9.907], [1.567, 2.736, 9.911], [-0.011, 3.653, 10.423], [-1.567, 0.917, 10.508], [-3.14, 3.614, 10.498], [0.255, 3.227, 12.469], [-1.821, 1.22, 12.474], [1.411, 1.145, 12.486], [-0.303, 1.415, 14.54], [2.025, 2.752, 14.57], [-2.633, 2.698, 14.567], [-0.353, 4.2, 14.743], [1.257, 1.395, 16.827], [1.25, 4.148, 16.851], [3.593, 2.807, 16.836], [-1.106, 2.783, 16.844], [-1.899, 1.44, 19.203], [-1.907, 4.152, 19.038], [0.464, 2.779, 19.032], [-4.25, 2.793, 19.04]]}, "structure_relaxed_in_r2scan": {"lattice_angstrom": [[4.718, 2.724, 0.0], [-4.718, 2.724, 0.0], [-0.626, -1.249, 35.923]], "species": ["Ti", "Ir", "Ir", "Ir", "Ir", "Ir", "Ir", "Ti", "Ti", "N", "Ti", "N", "Ga", "Ga", "N", "N", "N", "Ga", "Al", "Al", "Al", "N", "N", "N", "Ga", "Ga", "Ga", "N", "N", "N", "Al", "Al", "Al", "N", "N", "N", "Ga", "Ga", "Ga", "N", "N", "N", "Al", "Al", "Al", "N", "N", "N", "Ga", "Ga", "Ga", "N", "N", "N", "Al", "Al", "Al", "N", "N", "N", "Ir", "Ti", "Ti", "Ir", "Ir", "Ir", "Ti", "Ti", "Ir", "Ir", "Ir", "Ti", "Ir", "Ir", "Ir"], "cartesian_positions_angstrom": [[0.324, 5.377, -14.763], [0.385, 2.675, -14.684], [-2.03, 4.038, -14.642], [2.713, 3.996, -14.699], [-0.379, 1.32, -12.529], [-2.854, 2.508, -12.518], [-0.495, 3.992, -12.407], [2.004, 2.492, -11.38], [-1.466, 2.644, -10.419], [1.719, 1.008, -9.853], [0.123, 5.477, -10.414], [3.128, 3.509, -9.839], [1.592, 0.95, -7.894], [3.114, 3.606, -7.889], [-1.567, 2.72, -7.282], [0.01, 5.441, -7.302], [1.538, 2.744, -7.253], [0.0, 3.622, -8.087], [-1.564, 2.724, -5.386], [0.006, -0.009, -5.394], [1.559, 2.732, -5.371], [-3.143, 3.631, -4.811], [-1.569, 0.904, -4.812], [-0.005, 3.636, -4.797], [-3.145, 3.632, -2.846], [-1.573, 0.908, -2.846], [0.0, 3.632, -2.846], [-1.573, 2.724, -2.178], [0.0, 0.0, -2.178], [1.573, 2.724, -2.178], [-1.573, 2.724, -0.286], [0.0, 0.0, -0.286], [1.573, 2.724, -0.286], [-3.145, 3.632, 0.286], [-1.573, 0.908, 0.286], [0.0, 3.632, 0.286], [-3.145, 3.632, 2.252], [-1.573, 0.908, 2.252], [0.0, 3.632, 2.252], [-1.573, 2.724, 2.919], [0.0, 0.0, 2.919], [1.573, 2.724, 2.919], [-1.572, 2.725, 4.813], [0.0, -0.0, 4.812], [1.572, 2.724, 4.812], [-3.146, 3.632, 5.383], [-1.573, 0.908, 5.383], [0.001, 3.632, 5.389], [3.144, 3.632, 7.344], [1.571, 0.91, 7.345], [0.003, 3.632, 7.354], [-1.577, 2.723, 8.002], [-0.002, 0.005, 8.008], [1.579, 2.721, 8.015], [-1.568, 2.741, 9.893], [-0.003, 0.008, 9.903], [1.57, 2.733, 9.915], [-0.013, 3.655, 10.408], [-1.569, 0.916, 10.489], [-3.142, 3.614, 10.492], [0.214, 3.158, 12.431], [-1.785, 1.227, 12.457], [1.436, 1.16, 12.49], [-0.273, 1.372, 14.514], [2.076, 2.74, 14.522], [-2.586, 2.687, 14.535], [-0.287, 4.151, 14.71], [1.299, 1.387, 16.8], [1.284, 4.129, 16.814], [3.648, 2.775, 16.8], [-1.065, 2.771, 16.819], [-1.847, 1.406, 19.121], [-1.849, 4.125, 19.022], [0.512, 2.764, 19.02], [-4.205, 2.765, 19.021]]}}], "notes_on_the_results": {"notes": ["the search could add or remove atoms at the chemical potentials given, as if from a reservoir, and the interface energy includes what that gained; had the two crystals been their only source, with pure elements left over or the alloy's proportions shifted, the same cells would give 3.82 J/m², or less if those elements reacted in turn"]}, "run_times": ["structure search with the learned potential PET-MAD, 2 runs (75 to 124 atoms): 483 to 845 s each on 16 vCPUs (AMD EPYC).", "r²SCAN relaxation in our DFT code (75 atoms): 382 s on 16 vCPUs (Intel Xeon).", "r²SCAN single point in our DFT code (75 atoms): 299 s on 16 vCPUs (Intel Xeon)."]}